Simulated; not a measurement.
{"formula": "K9Sm3Si12O32F2", "space_group": "P-1", "property": "electric field gradients and quadrupole couplings", "method": {"name": "r²SCAN", "program": "our DFT code", "known_error": "In our tests on 74 crystals, 83 quadrupole couplings of various elements lay typically 10% from the measured ones, and within 25% four times in five, though small ones can be far off."}, "notes": ["The gradients are for atoms at rest. Vzz is the tensor's principal value of largest size. A coupling is the size of eQVzz/h, for the isotope's tabulated quadrupole moment Q (Stone, IAEA, INDC(NDS)-0833, 2021). A site's number counts its element's sites in the structure's order.", "Any hyperfine field from the 4f moments of Sm is left out.", "The remaining notes are on the crystal's structure and ground state.", "Sm is calculated as trivalent, with its 4f electrons held in the core, so their moment and levels are left out. Its PAW file is pslibrary's, regenerated with an added f projector that was set by agreement with VASP.", "Sm's empty 4f level may really lie below the conduction band, and narrow the gap.", "The gap in r²SCAN is usually too narrow, unless a real 4f level lies inside it."], "caution": "Some of these results are doubtful; see the notes after them.", "structure": {"cell": {"a": 6.918, "b": 11.401, "c": 11.496, "alpha": 87.44, "beta": 89.57, "gamma": 80.16}, "sites": [["K", "1a", 0, 0, 0], ["K", "2i", 0.2302, 0.385, 0.9816], ["K", "2i", 0.3294, 0.1518, 0.7862], ["K", "2i", 0.3298, 0.1924, 0.2205], ["K", "2i", 0.4854, 0.6698, 0.488], ["Sm", "1f", 0.5, 0, 0.5], ["Sm", "2i", 0.0153, 0.5153, 0.665], ["Si", "2i", 0.0519, 0.2326, 0.5115], ["Si", "2i", 0.1566, 0.9109, 0.3029], ["Si", "2i", 0.1622, 0.8604, 0.6902], ["Si", "2i", 0.188, 0.6958, 0.1617], ["Si", "2i", 0.2181, 0.6645, 0.8844], ["Si", "2i", 0.4807, 0.4827, 0.2582], ["O", "2i", 0.0027, 0.3488, 0.788], ["O", "2i", 0.0105, 0.7876, 0.6257], ["O", "2i", 0.0273, 0.3752, 0.5185], ["O", "2i", 0.0419, 0.9914, 0.7242], ["O", "2i", 0.0449, 0.6003, 0.8454], ["O", "2i", 0.116, 0.8171, 0.4073], ["O", "2i", 0.1881, 0.8373, 0.1827], ["O", "2i", 0.2115, 0.6852, 0.0224], ["O", "2i", 0.217, 0.7947, 0.8185], ["O", "2i", 0.2662, 0.1632, 0.5425], ["O", "2i", 0.3116, 0.4163, 0.3096], ["O", "2i", 0.3447, 0.5159, 0.6518], ["O", "2i", 0.3434, 0.9684, 0.3287], ["O", "2i", 0.3548, 0.8702, 0.6186], ["O", "2i", 0.394, 0.6239, 0.2191], ["O", "2i", 0.435, 0.582, 0.8635], ["F", "2i", 0.2459, 0.1576, 0.004]], "relaxed_in": "r²SCAN", "starting_structure": "a measured one from the Crystallography Open Database"}, "values": {"sites": {"K1": {"Vzz_1e21_V_per_m2": -3.19, "asymmetry": 0.81, "Vzz_axis": "towards a neighbouring F", "isotope": "39K", "quadrupole_coupling_size_MHz": 4.66, "highest_NQR_line_MHz": 2.57}, "K2": {"Vzz_1e21_V_per_m2": -1.43, "asymmetry": 0.71, "Vzz_axis": "at 21° to its shortest bond (to F)", "isotope": "39K", "quadrupole_coupling_size_MHz": 2.08, "highest_NQR_line_MHz": 1.12}, "K3": {"Vzz_1e21_V_per_m2": -3.72, "asymmetry": 0.9, "Vzz_axis": "towards a neighbouring F", "isotope": "39K", "quadrupole_coupling_size_MHz": 5.43, "highest_NQR_line_MHz": 3.06}, "K4": {"Vzz_1e21_V_per_m2": 2.07, "asymmetry": 0.87, "Vzz_axis": "at 82° to its shortest bond (to F)", "isotope": "39K", "quadrupole_coupling_size_MHz": 3.02, "highest_NQR_line_MHz": 1.69}, "K5": {"Vzz_1e21_V_per_m2": -1.01, "asymmetry": 0.51, "Vzz_axis": "at 60° to its shortest bond (to O)", "isotope": "39K", "quadrupole_coupling_size_MHz": 1.47, "highest_NQR_line_MHz": 0.764}, "Sm1": {"Vzz_1e21_V_per_m2": null}, "Sm2": {"Vzz_1e21_V_per_m2": null}, "Si1": {"Vzz_1e21_V_per_m2": -3.65, "asymmetry": 0.87}, "Si2": {"Vzz_1e21_V_per_m2": -3.33, "asymmetry": 0.02}, "Si3": {"Vzz_1e21_V_per_m2": -3.5, "asymmetry": 0.12}, "Si4": {"Vzz_1e21_V_per_m2": -3.08, "asymmetry": 0.16}, "Si5": {"Vzz_1e21_V_per_m2": -2.96, "asymmetry": 0.17}, "Si6": {"Vzz_1e21_V_per_m2": -3.44, "asymmetry": 0.66}, "O1": {"Vzz_1e21_V_per_m2": 4.74, "asymmetry": 0.32, "isotope": "17O", "quadrupole_coupling_size_MHz": 2.94, "highest_NQR_line_MHz": 0.864}, "O2": {"Vzz_1e21_V_per_m2": 8.02, "asymmetry": 0.35, "isotope": "17O", "quadrupole_coupling_size_MHz": 4.97, "highest_NQR_line_MHz": 1.46}, "O3": {"Vzz_1e21_V_per_m2": 4.2, "asymmetry": 0.07, "isotope": "17O", "quadrupole_coupling_size_MHz": 2.6, "highest_NQR_line_MHz": 0.779}, "O4": {"Vzz_1e21_V_per_m2": 8.22, "asymmetry": 0.28, "isotope": "17O", "quadrupole_coupling_size_MHz": 5.09, "highest_NQR_line_MHz": 1.5}, "O5": {"Vzz_1e21_V_per_m2": 3.9, "asymmetry": 0.08, "isotope": "17O", "quadrupole_coupling_size_MHz": 2.42, "highest_NQR_line_MHz": 0.724}, "O6": {"Vzz_1e21_V_per_m2": 8.58, "asymmetry": 0.22, "isotope": "17O", "quadrupole_coupling_size_MHz": 5.31, "highest_NQR_line_MHz": 1.58}, "O7": {"Vzz_1e21_V_per_m2": 7.43, "asymmetry": 0.39, "isotope": "17O", "quadrupole_coupling_size_MHz": 4.6, "highest_NQR_line_MHz": 1.34}, "O8": {"Vzz_1e21_V_per_m2": 9.33, "asymmetry": 0.09, "isotope": "17O", "quadrupole_coupling_size_MHz": 5.78, "highest_NQR_line_MHz": 1.73}, "O9": {"Vzz_1e21_V_per_m2": 8.02, "asymmetry": 0.33, "isotope": "17O", "quadrupole_coupling_size_MHz": 4.96, "highest_NQR_line_MHz": 1.46}, "O10": {"Vzz_1e21_V_per_m2": 4.23, "asymmetry": 0.15, "isotope": "17O", "quadrupole_coupling_size_MHz": 2.62, "highest_NQR_line_MHz": 0.781}, "O11": {"Vzz_1e21_V_per_m2": 4.16, "asymmetry": 0.07, "isotope": "17O", "quadrupole_coupling_size_MHz": 2.58, "highest_NQR_line_MHz": 0.772}, "O12": {"Vzz_1e21_V_per_m2": 3.8, "asymmetry": 0.14, "isotope": "17O", "quadrupole_coupling_size_MHz": 2.35, "highest_NQR_line_MHz": 0.703}, "O13": {"Vzz_1e21_V_per_m2": 3.93, "asymmetry": 0.05, "isotope": "17O", "quadrupole_coupling_size_MHz": 2.44, "highest_NQR_line_MHz": 0.73}, "O14": {"Vzz_1e21_V_per_m2": 4.24, "asymmetry": 0.07, "isotope": "17O", "quadrupole_coupling_size_MHz": 2.63, "highest_NQR_line_MHz": 0.787}, "O15": {"Vzz_1e21_V_per_m2": 7.54, "asymmetry": 0.39, "isotope": "17O", "quadrupole_coupling_size_MHz": 4.66, "highest_NQR_line_MHz": 1.36}, "O16": {"Vzz_1e21_V_per_m2": 7.22, "asymmetry": 0.43, "isotope": "17O", "quadrupole_coupling_size_MHz": 4.47, "highest_NQR_line_MHz": 1.3}, "F": {"Vzz_1e21_V_per_m2": 0.59, "asymmetry": 0.81}}}, "ground_state": {"method": "r²SCAN", "program": "our DFT code", "energy_above_hull_meV_per_atom": 0, "magnetic_order_without_4f_moments": "none"}, "notes_on_the_results": {"notes": ["In 10²¹ V/m², Vzz comes out as +8.29 (asymmetry 0.52) at Sm1 and +16.7 (asymmetry 0.46) at Sm2. That isn't given as a value, since the 4f electrons are frozen as a round shell, which leaves out their own gradient.", "Where the asymmetry is near 1, Vzz's sign and axis say little."]}, "run_times": {"this_property": ["Our DFT code, r²SCAN single point with electric field gradients (58 atoms, 48 k-points): 60 s on 16 vCPUs (AMD EPYC)."]}}